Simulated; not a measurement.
{"formula": "IrMoO6", "space_group": "P2_1/c", "property": "Bader charges", "method": {"name": "r²SCAN, with Bader's analysis of the density", "program": "our DFT code", "known_error": "In our tests on over 100 crystals, our DFT code's and VASP's mean charges of an element differed by 0.01 e in the median, and by about 0.3 e at most, in perchlorates, where our DFT code's match a calculation with all the electrons."}, "notes": ["A Bader charge is not an oxidation state: in a salt it's usually smaller, and in an alloy it also counts how the atoms share the space.", "Our own script averages the atoms' charges, and gives any maximum of the density on a bond between two like atoms of a non-metal or metalloid to those atoms.", "Electrons between the atoms, as in an electride, count as an atom's unless the density has a maximum there.", "The values leave out spin–orbit coupling.", "The remaining notes are on the crystal's structure and ground state.", "Without a U, r²SCAN can turn an insulating oxide or halide with moments into a metal.", "The magnetic orders were compared without spin–orbit coupling, which is strong on Ir, and can change which is lowest.", "r²SCAN can give a metal moments that are too large, or that the real one lacks, and can choose the wrong order."], "values": {"mean_charges_e": {"Ir": 2.48, "Mo": 2.88, "O": -0.89}, "mean_basin_volumes_Å3": {"Ir": 10.3, "Mo": 8.6, "O": 13.6}}, "structure": {"cell": {"a": 5.203, "b": 5.255, "c": 9.076, "beta": 124.97}, "sites": [["Ir", "2a", 0, 0, 0], ["Mo", "2d", 0.5, 0, 0.5], ["O", "4e", 0.1799, 0.2101, 0.472], ["O", "4e", 0.2625, 0.709, 0.4718], ["O", "4e", 0.3053, 0.0081, 0.2494]], "relaxed_in": "r²SCAN", "starting_structure": "a calculated one from the Alexandria database"}, "ground_state": {"method": "r²SCAN", "program": "our DFT code", "energy_above_hull_meV_per_atom": 123, "magnetic_order": "antiferromagnetic"}, "notes_on_the_results": {"notes": ["The remaining notes are on the crystal's structure and ground state.", "Spin–orbit coupling takes the ground state's density of states at the Fermi level from 0.15 to 0.21 per eV per atom."]}, "run_times": {"this_property": ["Our DFT code, r²SCAN single point with Bader charges (16 atoms, 420 k-points, spin-polarised): 60 s on 16 vCPUs (AMD EPYC)."]}}